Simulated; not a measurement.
{"formula": "CdSeO4", "space_group": "Pmn2_1", "property": "piezoelectric response", "method": {"name": "r²SCAN, from the Berry phases and stresses of strained cells, the Born charges and the vibrations at Γ, at 0 K", "program": "dft", "known_error": "In our tests of r²SCAN on three crystals like wurtzite, d₃₃ was 2 to 20% from the measured one, and a soft crystal's coefficients, or those whose electrons' and atoms' parts largely cancel, can be much further off."}, "notes": ["The coefficients are the independent ones of one domain, in Voigt's notation, with x along a and y in the plane of a and b. e is for a held strain, and d for a free crystal. Both change sign in the inverted crystal.", "The remaining notes are on the crystal's structure and ground state.", "The gap in r²SCAN is typically 20 to 30% too narrow, by our tests."], "caution": "Some of these results are doubtful; see the notes after them.", "structure": {"cell": {"a": 6.602, "b": 4.948, "c": 4.968}, "sites": [["Cd", "2a", 0, 0.1024, 0], ["Se", "2a", 0, 0.653, 0.4604], ["O", "2a", 0, 0.3308, 0.3901], ["O", "2a", 0, 0.6895, 0.7883], ["O", "4b", 0.1958, 0.8082, 0.3179]], "relaxed_in": "r²SCAN", "starting_structure": "a calculated one from the Materials Cloud three-dimensional crystals database, as copied in the data set Massive Atomic Diversity"}, "values": {"largest_longitudinal_e_C_per_m2": 0.86, "largest_longitudinal_d_pC_per_N": 18.0, "largest_shear_d_pC_per_N": 34.8, "size_of_hydrostatic_d_pC_per_N": 13.1, "largest_longitudinal_g_mV_m_per_N": 178, "largest_thickness_coupling_k2_percent": 11.7, "largest_shear_thickness_coupling_k2_percent": 23.5, "largest_clamped_film_e31f_C_per_m2": 1.23, "largest_harvesting_figure_GPa": 21.5, "e_C_per_m2": {"e15": -0.36, "e24": -0.09, "e31": -0.67, "e32": 0.65, "e33": 0.86}, "d_pC_per_N": {"d15": -17.5, "d24": -2.5, "d31": -19.8, "d32": 15.0, "d33": 18.0}, "elastic_constants_GPa": {"C11": 123, "C12": 48.3, "C13": 57.9, "C22": 74.9, "C23": 27.3, "C33": 88.7, "C44": 37.2, "C55": 20.7, "C66": 19.6}}, "ground_state": {"method": "r²SCAN", "program": "dft", "energy_above_hull_meV_per_atom": 8, "magnetic_order": "none"}, "notes_on_the_results": {"notes": ["The longitudinal e is largest in size along c, at +0.86 C/m². Of that, −0.33 comes from the electrons with the atoms held, and +1.19 from the atoms' shifts, to which the vibration at 861 cm⁻¹ (87% O and 13% Se, by kinetic energy) gives +0.60.", "A plate's most nearly longitudinal thickness vibration has a coupling k² of up to 11.7%, with the plate's normal along c. Along it, the static permittivity with the cell held is 7.1, and the stiffness against stretching is 89 GPa. A shear thickness vibration's k² is up to 23.5%, with the normal along (x, y, z) = (0.51, 0.00, 0.86). Its motion is along (x, y, z) = (0.83, 0.00, −0.56), with an e of 0.68 C/m² in size and a stiffness at zero field of 22.8 GPa. The static permittivity along that normal is 7.5.", "In a film that its substrate holds in the plane, the transverse coefficient e₃₁,f, which is the charge on its faces for a stretch in the plane, is up to 1.23 C/m² in size, with the film's normal along c. With that normal, e₃₁,f is −1.23 C/m² for a stretch along (x, y, z) = (1.00, 0.00, 0.00), against +0.39 for one across that. Of the −1.23, +0.35 comes from the electrons with the atoms held, and −1.58 from the atoms' shifts. The harvesting figure e₃₁,f²/ε is up to 21.5 GPa, with the normal along c, where the film's relative permittivity is 8.0.", "In size, the largest longitudinal d is 18.0 pC/N, along c. The largest voltage coefficient g of a plate with electrodes on its faces, which is d over the free crystal's permittivity, both along its normal, is 178 mV m/N, along c. The largest shear coefficient of any cut is 34.8 pC/N in size, with the field along c, and the shear in the plane normal to the field. The hydrostatic coefficient, which is the polarisation that an equal pressure on all sides gives, is 13.1 pC/N in size. For a field along the polar axis, in whichever sense gives the larger result, the least of the three principal strain coefficients is −18.0 pC/N.", "Without the outer atoms of its molecular groups or complex anions, the crystal is within 0.2 Å of having an inversion centre. So the effect rests on the orientation that those have here.", "The remaining notes are on the crystal's structure and ground state.", "The crystal lies 8 meV per atom above another structure of this formula, one from the Materials Project in space group Cmcm."]}, "run_times": {"this_property": ["r²SCAN DFPT Γ-point phonons, permittivity and Born charges with their ground state (12 atoms, 72 k-points, further k-points of its own for the field's response): 43 s on 16 vCPUs (AMD EPYC).", "r²SCAN single point with Berry-phase polarisation, 7 runs (12 atoms, 100 k-points): 11 to 20 s each on 4 vCPUs (AMD EPYC), summing to 1.8 min.", "Together these used 19 vCPU-minutes."]}}